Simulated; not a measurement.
{"formula": "Cu2InAlTe4", "space_group": "I-4", "property": "Bader charges", "method": {"name": "r²SCAN+rVV10, with Bader's analysis of the density", "program": "our DFT code", "known_error": "In our tests on over 100 crystals, our DFT code's and VASP's mean charges of an element differed by 0.01 e in the median, and by about 0.3 e at most, in perchlorates, where our DFT code's match a calculation with all the electrons."}, "notes": ["A Bader charge is not an oxidation state: in a salt it's usually smaller, and in an alloy it also counts how the atoms share the space.", "Our own script averages the atoms' charges, and gives any maximum of the density on a bond between two like atoms of a non-metal or metalloid to those atoms.", "The values leave out spin–orbit coupling.", "The remaining notes are on the crystal's structure and ground state.", "r²SCAN+rVV10 puts Cu's and Ag's filled d levels too high, so such a compound's gap is typically 0.6 to 1.1 eV too narrow, and can close.", "With spin–orbit coupling a gap in r²SCAN+rVV10 is usually too narrow, so it needn't be nearer the real one than the gap without."], "values": {"mean_charges_e": {"Cu": 0.21, "In": 0.8, "Al": 1.96, "Te": -0.8}, "mean_basin_volumes_Å3": {"Cu": 17.0, "In": 24.1, "Al": 8.8, "Te": 40.0}}, "structure": {"cell": {"a": 6.106, "c": 12.182}, "sites": [["Cu", "2a", 0, 0, 0], ["Cu", "2c", 0, 0.5, 0.25], ["In", "2b", 0, 0, 0.5], ["Al", "2d", 0, 0.5, 0.75], ["Te", "8g", 0.2286, 0.2372, 0.1304]], "relaxed_in": "r²SCAN+rVV10", "starting_structure": "a calculated one, made by putting other elements into a structure from the Materials Project or the Crystallography Open Database and relaxing it with the learned potential PET-OMat"}, "ground_state": {"method": "r²SCAN+rVV10", "program": "our DFT code", "energy_above_hull_meV_per_atom": 3, "magnetic_order": "none"}, "run_times": {"this_property": ["Our DFT code, r²SCAN+rVV10 single point with Bader charges (8 atoms, 200 k-points): 63 s on 4 vCPUs (Intel Xeon)."]}}